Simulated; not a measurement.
{"formula": "CsNaHg2I6", "space_group": "R-3", "property": "relaxed structure and formation energy", "method": {"name": "r²SCAN+rVV10", "program": "dft"}, "notes": ["The values with spin–orbit coupling rest on a further run, with no atom moved. All the others leave it out.", "The hull is built from a list of measured and predicted phases of these elements, in the same method. Most of those were relaxed by a learned potential and then loosely by DFT, which in a few left the potential's cell as it was.", "The formation energy is relative to bcc Cs, bcc Na, solid Hg and solid I₂.", "Our list of phases has no other structure of this formula, so none was compared.", "The gap of a halide in r²SCAN+rVV10 is typically 25 to 35% too narrow, by our tests.", "With spin–orbit coupling a gap in r²SCAN+rVV10 is usually too narrow, so it needn't be nearer the real one than the gap without."], "values": {"formation_energy_eV_per_atom": -0.791, "energy_above_hull_meV_per_atom": 74, "cohesive_energy_eV_per_atom": 2.0, "band_gap_eV": 2.54, "gap_is_direct": true, "least_direct_gap_eV": 2.54, "density_g_per_cm3": 4.44, "volume_Å3_per_atom": 49.29, "magnetic_order": "none", "formation_energy_with_spin_orbit_eV_per_atom": -0.786, "band_gap_with_spin_orbit_eV": 2.29, "least_direct_gap_with_spin_orbit_eV": 2.29, "dimensions_of_bonding": 3, "is_polar": false, "nearest_neighbours_Å": {"Hg–I": 2.74, "Na–I": 3.15, "Cs–I": 3.8}, "neighbours": {"Cs": "6 I at 3.80 Å", "Na": "6 I at 3.15 Å [NaI₆ octahedron]", "Hg": "3 I at 2.74 Å [HgI₃ trigonal plane]", "I": "1 Hg at 2.74 Å, 1 Na at 3.15 Å and 1 Cs at 3.80 Å"}, "lowest_mixture_of_other_formulas": [{"formula": "Cs2Hg3I8", "space_group": "Cm", "share_of_atoms": 0.65, "formation_energy_eV_per_atom": -0.801, "structure_is_from": "the Materials Project"}, {"formula": "NaI", "space_group": "Fm-3m", "share_of_atoms": 0.2, "formation_energy_eV_per_atom": -1.472, "structure_is_from": "the Materials Project"}, {"formula": "HgI2", "space_group": "Cmc2_1", "share_of_atoms": 0.15, "formation_energy_eV_per_atom": -0.332, "structure_is_from": "the Materials Project"}], "energy_above_that_mixture_meV_per_atom": 74}, "structure": {"cell": {"a": 7.83, "c": 27.844}, "sites": [["Cs", "3a", 0, 0, 0], ["Na", "3b", 0, 0, 0.5], ["Hg", "6c", 0, 0, 0.2222], ["I", "18f", 0.0073, 0.3516, 0.7693]], "relaxed_in": "r²SCAN+rVV10", "before_relaxation": {"source": "a calculated one from the Alexandria database", "space_group": "R3", "cell": {"a": 8.248, "c": 27.319}, "sites": [["Cs", "3a", 0, 0, 0], ["Na", "3a", 0, 0, 0.5], ["Hg", "3a", 0, 0, 0.2353], ["Hg", "3a", 0, 0, 0.7616], ["I", "9b", 0.0204, 0.3758, 0.0904], ["I", "9b", 0.0304, 0.6817, 0.239]]}}, "notes_on_the_results": {"notes": ["DFT reaches this structure both by itself and after a learned potential has taken the relaxation's first steps. No distortion of lower symmetry was looked for, except any that an order of spins or orbitals brings, so the crystal may be unstable against one.", "The crystal's relaxation began in space group R3 with 10 atoms in the primitive cell, and ended within 0.03 Å of the higher symmetry of space group R-3.", "Through its 6 I, Na shares corners with 6 Hg. Through its 3 I, Hg shares corners with 3 Na. That count leaves out Cs.", "No moments survive from a start with parallel spins.", "The band gap is direct, at Γ."], "on_the_method": {"known_error": "On compounds with a large volume per atom in our tests, it missed measured formation enthalpies by 0.06 eV per atom and volumes by 1.7% on average. Its competing phases and elements may have used any of our builds. Put on one zero, their energies agreed within 0.13 meV per atom in nine of ten, but about one magnetic run in fifty ended in another state."}}, "run_times": {"relaxation_and_ground_state": ["The learned potential PET-MAD, first guess at the structure, which DFT may not use (10 atoms): 12 s on 4 vCPUs (AMD EPYC).", "r²SCAN+rVV10 single point, 3 runs (10 atoms): from 13 s (16 k-points) to 32 s (25 k-points, spin-polarised) on 4 vCPUs (Intel Xeon), summing to 76 s.", "r²SCAN+rVV10 relaxation, 2 runs (10 atoms): 11 s (81 k-points, 2 steps) and 15 s (25 k-points, 8 steps) on 16 vCPUs (Intel Xeon).", "r²SCAN+rVV10 relaxation (10 atoms, 16 k-points, 10 steps): 50 s on 4 vCPUs (Intel Xeon).", "r²SCAN+rVV10 single point with band energies, 2 runs (10 atoms, 25 k-points): 18 s (bands at 7 k-points) and 29 s (bands at 24 k-points) on 4 vCPUs (Intel Xeon).", "r²SCAN+rVV10+SOC single point with band energies, 2 runs (10 atoms, 16 k-points): 13 s (bands at 7 k-points) and 19 s (with a search for the band edges over many further k-points) on 16 vCPUs (Intel Xeon).", "Together these used 28 vCPU-minutes."]}}